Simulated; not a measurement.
{"formula": "CuScTe2", "space_group": "R3m", "property": "Seebeck coefficient against doping and temperature", "of": {"carriers": "holes"}, "method": {"name": "Boltzmann equation at a constant relaxation time, on r²SCAN's bands with spin–orbit coupling and without rVV10", "program": "The DFT code and BoltzTraP2 26.3.1", "known_error": "In our tests on six undoped semimetals at 300 K, it had the wrong sign in four, and missed the measured coefficients by 9 to 177 μV/K. In later tests with the DFT code on ScAs and WSi₂, whose bands overlap by over 1 eV, it had the right signs, and missed their small coefficients by up to 7 μV/K. In our tests on 18 doped crystals with gaps under 1 eV in r²SCAN, it missed 76 measured coefficients by 24 μV/K in the median, and nine in ten by under 100."}, "notes": ["BoltzTraP2 interpolated the bands from 454 k-points that symmetry leaves distinct, and misses further points near the edges by about 1 meV.", "Each mass is that of one parabolic band with as many holes and the same conductivity or Seebeck coefficient. Those are of the holes alone, and count the undoped crystal's own among them.", "The values without an axis are for grains of all orientations side by side.", "While one sign of carrier conducts, the coefficient depends on how the relaxation time changes with energy, and not on its length. The second set of values has scattering in proportion to the density of states, which in doped crystals missed measurements by more, nearly always falling short, and sometimes had the wrong sign. Among undoped semimetals it had the measured sign in CoSi, NbP, NbAs, TaAs and ScAs, but on r²SCAN's bands not in Fe₂VAl.", "Doping only moves the Fermi level in the static crystal's bands, which is crude at 10²¹ per cm³. Phonon drag and polarons are left out, and whether the crystal can be so doped or so heated isn't calculated.", "The remaining notes are on the crystal's structure and ground state.", "r²SCAN+rVV10 puts Cu's and Ag's filled d levels too high, so such a compound's gap is typically 0.6 to 1.1 eV too narrow, and can close.", "With spin–orbit coupling a gap in r²SCAN+rVV10 is usually too narrow, so it needn't be nearer the real one than the gap without."], "caution": "Some of these results are doubtful; see the notes after them.", "values": {"net_doping_per_cm3": [1e+18, 1e+19, 1e+20, 1e+21], "seebeck_coefficient_microvolt_per_K": {"300 K": [-14, 21, 62, null], "600 K": [-7, 6, 81, null], "900 K": [-6, 1, 55, null]}, "seebeck_coefficient_with_scattering_by_density_of_states_microvolt_per_K": {"300 K": [55, 49, 26, null], "600 K": [65, 64, 48, null], "900 K": [65, 64, 56, null]}, "seebeck_coefficient_by_axis_microvolt_per_K": {"a": {"300 K": [-29, 5, 58, null], "600 K": [-35, -21, 70, null], "900 K": [-38, -30, 34, null]}, "c": {"300 K": [38, 73, 70, null], "600 K": [67, 76, 104, null], "900 K": [76, 80, 101, null]}}, "conductivity_over_relaxation_time_1e18_per_ohm_m_s": {"300 K": [2.5, 2.6, 8.4, null], "600 K": [6.3, 6.4, 9.2, null], "900 K": [11, 11, 13, null]}, "conductivity_over_relaxation_time_by_axis_1e18_per_ohm_m_s": {"a": {"300 K": [3.0, 3.0, 8.3, null], "600 K": [6.9, 6.9, 9.2, null], "900 K": [12, 12, 13, null]}, "c": {"300 K": [1.7, 1.9, 8.5, null], "600 K": [5.1, 5.3, 9.1, null], "900 K": [9.2, 9.4, 12, null]}}, "undoped_seebeck_coefficient_microvolt_per_K": {"300 K": -18, "600 K": -9, "900 K": -7}, "undoped_seebeck_coefficient_with_scattering_by_density_of_states_microvolt_per_K": {"300 K": 56, "600 K": 65, "900 K": 65}, "undoped_seebeck_coefficient_by_axis_microvolt_per_K": {"a": {"300 K": -33, "600 K": -36, "900 K": -38}, "c": {"300 K": 34, "600 K": 66, "900 K": 76}}, "undoped_conductivity_over_relaxation_time_1e18_per_ohm_m_s": {"300 K": 2.5, "600 K": 6.3, "900 K": 11}, "undoped_conductivity_over_relaxation_time_by_axis_1e18_per_ohm_m_s": {"a": {"300 K": 3.0, "600 K": 6.9, "900 K": 12}, "c": {"300 K": 1.7, "600 K": 5.1, "900 K": 9.2}}, "undoped_carriers_of_each_sign_per_cm3": {"300 K": 1.7e+19, "600 K": 5e+19, "900 K": 9.9e+19}, "fermi_level_below_the_valence_band_top_eV": {"300 K": [0.08, 0.09, 0.2, null], "600 K": [0.12, 0.13, 0.2, null], "900 K": [0.15, 0.16, 0.21, null]}, "conductivity_mass_in_electron_masses": {"300 K": [0.28, 0.28, 0.34, null], "600 K": [0.33, 0.33, 0.36, null], "900 K": [0.38, 0.38, 0.4, null]}, "seebeck_mass_in_electron_masses": {"300 K": [0.33, 0.35, 0.46, null], "600 K": [0.43, 0.44, 0.47, null], "900 K": [0.49, 0.49, 0.51, null]}, "highest_power_factor_over_relaxation_time_1e10_W_per_m_K2_s": {"300 K": 3.2, "600 K": 9.1, "900 K": 18}, "doping_at_that_power_factor_per_cm3": {"300 K": 8e+19, "600 K": 3e+20, "900 K": 7e+20}, "seebeck_coefficient_at_that_power_factor_microvolt_per_K": {"300 K": 67, "600 K": 72, "900 K": 70}, "overlap_of_these_bands_eV": 0.04}, "structure": {"cell": {"a": 4.172, "c": 20.705}, "sites": [["Cu", "3a", 0, 0, 0], ["Sc", "3a", 0, 0, 0.135], ["Te", "3a", 0, 0, 0.3793], ["Te", "3a", 0, 0, 0.8772]], "relaxed_in": "r²SCAN+rVV10", "starting_structure": "a guess, made by putting other elements into another crystal's structure, and relaxing or resizing it with learned potentials"}, "ground_state": {"method": "r²SCAN+rVV10", "program": "dft", "energy_above_hull_meV_per_atom": 8, "magnetic_order": "none"}, "notes_on_the_results": {"notes": ["The undoped crystal's own electrons and holes change the coefficient by 10 μV/K or more up to 10¹⁹ per cm³ at 300 K, up to 10²⁰ at 600 K and up to 10²⁰ at 900 K, and the second set's often at heavier doping and lower temperature too. Those values, of which some even have their sign reversed, hang on the overlap, and on giving electrons and holes the same relaxation time. r²SCAN can close a real gap. HSE06 gives these bands a gap of 0.40 eV.", "The bands have an overlap of 0.04 eV, against a gap of 0.18 eV without spin–orbit coupling. A narrow gap or an overlap can change much with the method, and these results with it.", "Within 0.3 eV of their top, the valence bands have maxima at Γ (one valley) and at Γ (one valley, 0.09 eV lower).", "The undoped values hang on the overlap, and the coefficient above all on the assumption that electrons and holes have the same relaxation time. At 300, 600 and 900 K the two sets disagree even in its sign, so the bands alone don't settle it.", "A null Seebeck coefficient at one doping is where the Fermi level would lie over 0.5 eV beyond the overlap, which wasn't calculated.", "The highest power factor is sought among the dopings of 10¹⁷ to 10²¹ per cm³ that give the coefficient the carriers' own sign, and leave the Fermi level within 0.5 eV of the overlap. At 300, 600 and 900 K its coefficient is under 100 μV/K in size, so the carriers' own conduction of heat would leave a poor thermoelectric.", "The remaining notes are on the crystal's structure and ground state.", "Spin–orbit coupling takes the ground state's density of states at the Fermi level from 0.00 to 0.05 per eV per atom."]}, "run_times": {"this_property": ["r²SCAN single point, 2 runs (4 atoms): 5 s (108 k-points) and 8 s (392 k-points) on 4 vCPUs (AMD EPYC).", "r²SCAN single point with band energies, 2 runs (4 atoms, 256 k-points): 9 s (bands at 20 k-points) and 14 s (bands at 150 k-points) on 4 vCPUs (AMD EPYC).", "r²SCAN+SOC single point with band energies, 2 runs (4 atoms, 196 k-points): 15 s (bands at 29 k-points) and 20 s (bands at 48 k-points) on 4 vCPUs (AMD EPYC).", "r²SCAN+SOC single point with band energies, 2 runs (4 atoms, 196 k-points): 15 s (bands at 170 k-points) and 16 s (bands at 247 k-points) on 16 vCPUs (AMD EPYC).", "BoltzTraP2, band interpolation and Boltzmann transport (4 atoms, 12 bands, 454 irreducible k-points): 21 s on 4 vCPUs (AMD EPYC).", "BoltzTraP2, band interpolation and search for valleys (4 atoms, 12 bands, 454 irreducible k-points): 18 s on 4 vCPUs (AMD EPYC).", "Together these used 16 vCPU-minutes."]}}